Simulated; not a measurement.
{"formula": "CuMg14CoO16", "space_group": "Pmmm", "property": "band gap and magnetic moments under pressure", "method": {"name": "r²SCAN+U (U = 2.3 eV on Co), from cells of slightly less and more volume with the shape and atoms relaxed, at 0 K", "program": "dft", "known_error": "In our tests of r²SCAN on nine mostly stiff crystals without moments, the gap's dE/d ln V was on average 1.0 eV from the measured one and its dE/dP 7 meV per GPa, though a soft crystal's error per GPa can be many times that, and those tests say nothing of a magnet's slopes."}, "notes": ["The remaining notes are on the crystal's structure and ground state.", "r²SCAN binds monovalent Cu in oxides too weakly against divalent Cu and the metal, by about 0.1 eV for each Cu atom in our test against measurement. So it makes Cu₂O unstable against CuO and Cu, though the real one is stable.", "r²SCAN+U can choose the wrong magnetic order, or give one to a crystal that really has none.", "With a U, an order of the d orbitals can distort a crystal far more than it really does."], "caution": "The crystal's structure or ground state is in some doubt; see the notes after the results.", "values": {"gap_slope_with_pressure_meV_per_GPa": -6.7, "gap_slope_with_log_volume_eV": 1.13, "least_direct_gap_slope_with_log_volume_eV": null, "log_moment_slope_with_log_volume": 0.06, "hydrostatic_bulk_modulus_GPa": 169}, "structure": {"cell": {"a": 4.202, "b": 8.358, "c": 8.5}, "sites": [["Cu", "1a", 0, 0, 0], ["Mg", "1c", 0, 0, 0.5], ["Mg", "1e", 0, 0.5, 0], ["Mg", "2o", 0.5, 0.2477, 0], ["Mg", "2p", 0.5, 0.2498, 0.5], ["Mg", "2s", 0.5, 0, 0.2513], ["Mg", "2t", 0.5, 0.5, 0.2499], ["Mg", "4u", 0, 0.2479, 0.2511], ["Co", "1g", 0, 0.5, 0.5], ["O", "1b", 0.5, 0, 0], ["O", "1d", 0.5, 0, 0.5], ["O", "1f", 0.5, 0.5, 0], ["O", "1h", 0.5, 0.5, 0.5], ["O", "2m", 0, 0.2439, 0], ["O", "2n", 0, 0.2501, 0.5], ["O", "2q", 0, 0, 0.2606], ["O", "2r", 0, 0.5, 0.2437], ["O", "4v", 0.5, 0.2502, 0.2495]], "relaxed_in": "r²SCAN+U (U = 2.3 eV on Co)", "starting_structure": "a calculated one from the Materials Project"}, "ground_state": {"method": "r²SCAN+U", "program": "dft", "energy_above_hull_meV_per_atom": 17, "band_gap_eV": 0.53, "magnetic_order": "antiferromagnetic"}, "notes_on_the_results": {"notes": ["With 2% less and more volume (steps of 0.02 in ln V), and the shape and atoms relaxed, in the same magnetic order, the pressure changes by +3.51 and −3.23 GPa, which is a bulk modulus of 169 GPa. Each 1% of volume changes a by 0.32%, b by 0.30% and c by 0.37%.", "The r²SCAN+U gap changes by −22 meV when squeezed and by +23 meV when stretched, so dE/d ln V is 1.13 eV and dE/dP is −6.7 meV per GPa.", "The least direct gap is given no slope, since the cell folds the bands of a smaller one.", "The integral of the spin density's size, which is 0.12 μB per atom, changes by −0.14% when squeezed and by +0.12% when stretched, so d ln m/d ln V is 0.06.", "The remaining notes are on the crystal's structure and ground state.", "The crystal's relaxation began in space group P4/mmm with 32 atoms in the primitive cell, and didn't keep that symmetry.", "Against the structure on which the magnetic orders were first compared, the lowest one's relaxation strains the crystal by up to 1.0% and shifts atoms by up to 0.07 Å.", "The crystal has moments on Cu, which has no U, and in our tests on such compounds the gap in r²SCAN+U was typically a third of HSE06's."]}, "run_times": {"this_property": ["r²SCAN+U relaxation in a fixed cell, 9 runs (64 atoms, 72 k-points, spin-polarised): from 2.4 min (2 steps) to 18 min (5 steps) on 16 vCPUs, summing to 73 min.", "r²SCAN+U single point with band energies, 3 runs (64 atoms, 72 k-points, bands at 55 k-points, spin-polarised): 3.3 to 5.5 min each on 16 vCPUs, summing to 13 min.", "Together these used 23 vCPU-hours."]}}